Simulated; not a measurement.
{"formula": "In2Se3", "space_group": "Imm2", "property": "Seebeck coefficient against doping and temperature", "of": {"carriers": "electrons"}, "method": {"name": "Boltzmann equation at a constant relaxation time, on r²SCAN's bands with spin–orbit coupling and without rVV10", "program": "The DFT code and BoltzTraP2 26.3.1", "known_error": "In our tests on 18 doped crystals with gaps under 1 eV in r²SCAN, it missed 76 measured coefficients by 24 μV/K in the median, and nine in ten by under 100."}, "notes": ["BoltzTraP2 interpolated the bands from 250 k-points that symmetry leaves distinct, and misses further points near the edges by about 1 meV.", "Each mass is that of one parabolic band with as many electrons and the same conductivity or Seebeck coefficient. Those are of the electrons alone, and count the undoped crystal's own among them.", "The values without an axis are for grains of all orientations side by side.", "While one sign of carrier conducts, the coefficient depends on how the relaxation time changes with energy, and not on its length. The second set of values has scattering in proportion to the density of states, which in doped crystals missed measurements by more, nearly always falling short, and sometimes had the wrong sign.", "The highest power factor is sought among the dopings of 10¹⁷ to 10²¹ per cm³ that give the coefficient the carriers' own sign, and leave the Fermi level within 0.5 eV of the gap.", "Doping only moves the Fermi level in the static crystal's bands, which is crude at 10²¹ per cm³. Phonon drag and polarons are left out, and whether the crystal can be so doped or so heated isn't calculated."], "caution": "Some of these results are doubtful; see the notes after them.", "structure": {"cell": {"a": 4.084, "b": 12.31, "c": 5.777}, "sites": [["In", "4d", 0, 0.1584, 0], ["Se", "2a", 0, 0, 0.2767], ["Se", "4d", 0, 0.3473, 0.2102]], "relaxed_in": "r²SCAN+rVV10", "starting_structure": "a guess, made by putting other elements into another crystal's structure, and relaxing or resizing it with learned potentials"}, "values": {"net_doping_per_cm3": [1e+18, 1e+19, 1e+20, 1e+21], "seebeck_coefficient_microvolt_per_K": {"300 K": [-244, -89, -25, null], "600 K": [-335, -157, -51, null], "900 K": [-324, -207, -78, null]}, "seebeck_coefficient_with_scattering_by_density_of_states_microvolt_per_K": {"300 K": [-191, -51, -4, null], "600 K": [-276, -102, -10, null], "900 K": [-303, -144, -20, null]}, "seebeck_coefficient_by_axis_microvolt_per_K": {"a": {"300 K": [-243, -88, -26, null], "600 K": [-334, -156, -52, null], "900 K": [-271, -206, -81, null]}, "b": {"300 K": [-244, -89, -25, null], "600 K": [-336, -157, -50, null], "900 K": [-367, -207, -75, null]}, "c": {"300 K": [-244, -89, -26, null], "600 K": [-336, -158, -51, null], "900 K": [-349, -208, -78, null]}}, "conductivity_over_relaxation_time_1e18_per_ohm_m_s": {"300 K": [0.19, 1.7, 11, null], "600 K": [0.17, 1.6, 11, null], "900 K": [0.21, 1.5, 11, null]}, "conductivity_over_relaxation_time_by_axis_1e18_per_ohm_m_s": {"a": {"300 K": [0.21, 1.9, 13, null], "600 K": [0.19, 1.8, 12, null], "900 K": [0.25, 1.6, 12, null]}, "b": {"300 K": [0.17, 1.5, 9.9, null], "600 K": [0.15, 1.4, 9.7, null], "900 K": [0.18, 1.3, 9.3, null]}, "c": {"300 K": [0.19, 1.7, 11, null], "600 K": [0.17, 1.6, 11, null], "900 K": [0.21, 1.5, 11, null]}}, "undoped_seebeck_coefficient_microvolt_per_K": {"600 K": -384, "900 K": -261}, "undoped_seebeck_coefficient_with_scattering_by_density_of_states_microvolt_per_K": {"600 K": -544, "900 K": -358}, "undoped_seebeck_coefficient_by_axis_microvolt_per_K": {"a": {"600 K": -191, "900 K": -114}, "b": {"600 K": -590, "900 K": -415}, "c": {"600 K": -492, "900 K": -346}}, "undoped_conductivity_over_relaxation_time_1e18_per_ohm_m_s": {"600 K": 0.0081, "900 K": 0.12}, "undoped_conductivity_over_relaxation_time_by_axis_1e18_per_ohm_m_s": {"a": {"600 K": 0.011, "900 K": 0.16}, "b": {"600 K": 0.0062, "900 K": 0.092}, "c": {"600 K": 0.0074, "900 K": 0.11}}, "undoped_carriers_of_each_sign_per_cm3": {"600 K": 4e+16, "900 K": 6.7e+17}, "fermi_level_above_the_conduction_band_bottom_eV": {"300 K": [0.0, 0.11, 0.41, null], "600 K": [-0.07, 0.08, 0.4, null], "900 K": [-0.14, 0.04, 0.39, null]}, "conductivity_mass_in_electron_masses": {"300 K": [0.15, 0.17, 0.25, null], "600 K": [0.17, 0.18, 0.26, null], "900 K": [0.18, 0.19, 0.26, null]}, "seebeck_mass_in_electron_masses": {"300 K": [0.14, 0.15, 0.18, null], "600 K": [0.15, 0.15, 0.19, null], "900 K": [0.15, 0.16, 0.2, null]}, "highest_power_factor_over_relaxation_time_1e10_W_per_m_K2_s": {"300 K": 1.4, "600 K": 3.9, "900 K": 7.1}, "doping_at_that_power_factor_per_cm3": {"300 K": 5e+18, "600 K": 1e+19, "900 K": 3e+19}, "seebeck_coefficient_at_that_power_factor_microvolt_per_K": {"300 K": -132, "600 K": -137, "900 K": -133}, "gap_of_these_bands_eV": 0.67}, "ground_state": {"method": "r²SCAN+rVV10", "program": "dft", "energy_above_hull_meV_per_atom": 14, "magnetic_order": "none"}, "notes_on_the_results": {"notes": ["The undoped crystal's own electrons and holes change the coefficient by 10 μV/K or more up to 10¹⁸ per cm³ at 900 K, and the second set's often at heavier doping and lower temperature too. Those values hang on the gap, and on giving electrons and holes the same relaxation time. r²SCAN usually makes a gap too narrow. HSE06 gives these bands a gap of 1.14 eV.", "The bands have a gap of 0.67 eV, against a gap of 0.67 eV without spin–orbit coupling.", "Within 0.3 eV of their bottom, the conduction bands have minima at Γ (one valley).", "The undoped values hang on the gap, and the coefficient above all on the assumption that electrons and holes have the same relaxation time. At 600 K they hold only for a perfect crystal, since a real one's defects can outnumber so few carriers. At 300 K the gap is too wide for the sums to give them.", "A null Seebeck coefficient at one doping is where the Fermi level would lie over 0.5 eV beyond the gap, which wasn't calculated.", "The remaining notes are on the crystal's structure and ground state.", "The crystal lies 14 meV per atom above another structure of this formula, one built by analogy with a form of In₂S₃, in space group I4_1/amd.", "Another structure of this formula, a measured one (COD 2106380) in space group P6_1, lies 10 meV per atom below the crystal.", "At its size, the gap in r²SCAN+rVV10 is typically 20 to 40% too narrow, by our tests, and can be under half the real one."]}, "run_times": {"this_property": ["r²SCAN single point, 2 runs (5 atoms): 4 s (64 k-points) and 12 s (243 k-points) on 4 vCPUs.", "r²SCAN single point with band energies, 2 runs (5 atoms, 144 k-points): 8 s (bands at 8 k-points) and 21 s (bands at 163 k-points) on 4 vCPUs.", "r²SCAN+SOC single point with band energies, 3 runs (5 atoms, 135 k-points): from 12 s (bands at 50 k-points) to 16 s (bands at 109 k-points) on 16 vCPUs (AMD EPYC), summing to 43 s.", "r²SCAN+SOC single point with band energies (5 atoms, 135 k-points, bands at 21 k-points): 28 s on 4 vCPUs (AMD EPYC).", "BoltzTraP2, band interpolation and Boltzmann transport (5 atoms, 8 bands, 250 irreducible k-points): 12 s on 4 vCPUs (Intel Xeon).", "BoltzTraP2, band interpolation and search for valleys (5 atoms, 8 bands, 250 irreducible k-points): 8 s on 4 vCPUs (Intel Xeon).", "Together these used 18 vCPU-minutes."]}}